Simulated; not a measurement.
{"formula": "Sn3TeS8", "space_group": "R-3m", "property": "Seebeck coefficient against doping and temperature", "of": {"carriers": "electrons"}, "method": {"name": "Boltzmann equation at a constant relaxation time, on r²SCAN's bands with spin–orbit coupling and without rVV10", "program": "The DFT code and BoltzTraP2 26.3.1", "known_error": "In our tests on 18 doped crystals with gaps under 1 eV in r²SCAN, it missed 76 measured coefficients by 24 μV/K in the median, and nine in ten by under 100."}, "notes": ["BoltzTraP2 interpolated the bands from 499 k-points that symmetry leaves distinct, and misses further points near the edges by about 1 meV.", "The undoped values hang on the gap, and the coefficient above all on the assumption that electrons and holes have the same relaxation time. At 300 K they hold only for a perfect crystal, since a real one's defects can outnumber so few carriers. At 300 K the coefficient can be tens of μV/K off, since the sums count no state over 18 kT from the Fermi level.", "Each mass is that of one parabolic band with as many electrons and the same conductivity or Seebeck coefficient. Those are of the electrons alone, and count the undoped crystal's own among them.", "The values without an axis are for grains of all orientations side by side.", "While one sign of carrier conducts, the coefficient depends on how the relaxation time changes with energy, and not on its length. The second set of values has scattering in proportion to the density of states, which in doped crystals missed measurements by more, nearly always falling short, and sometimes had the wrong sign.", "The highest power factor is sought among the dopings of 10¹⁷ to 10²¹ per cm³ that give the coefficient the carriers' own sign, and leave the Fermi level within 0.5 eV of the gap.", "Doping only moves the Fermi level in the static crystal's bands, which is crude at 10²¹ per cm³. Phonon drag and polarons are left out, and whether the crystal can be so doped or so heated isn't calculated.", "The remaining notes are on the crystal's structure and ground state.", "Without spin–orbit coupling, a narrow gap in r²SCAN+rVV10 of a compound of Sb, Te, Hg or Tl can be too wide as well as too narrow."], "caution": "Some of these results are doubtful; see the notes after them.", "values": {"net_doping_per_cm3": [1e+18, 1e+19, 1e+20, 1e+21], "seebeck_coefficient_microvolt_per_K": {"300 K": [-451, -257, -94, -23], "600 K": [-385, -342, -161, -48], "900 K": [-138, -272, -207, -74]}, "seebeck_coefficient_with_scattering_by_density_of_states_microvolt_per_K": {"300 K": [-400, -211, -63, -5], "600 K": [-450, -294, -118, -8], "900 K": [-313, -303, -157, -16]}, "seebeck_coefficient_by_axis_microvolt_per_K": {"a": {"300 K": [-451, -257, -94, -23], "600 K": [-365, -342, -162, -49], "900 K": [-106, -258, -208, -76]}, "c": {"300 K": [-450, -256, -93, -21], "600 K": [-455, -341, -159, -43], "900 K": [-269, -322, -204, -64]}}, "conductivity_over_relaxation_time_1e18_per_ohm_m_s": {"300 K": [0.063, 0.63, 6.1, 48], "600 K": [0.087, 0.61, 5.9, 47], "900 K": [0.57, 0.85, 5.7, 46]}, "conductivity_over_relaxation_time_by_axis_1e18_per_ohm_m_s": {"a": {"300 K": [0.072, 0.72, 7.0, 57], "600 K": [0.1, 0.7, 6.8, 56], "900 K": [0.69, 0.99, 6.5, 54]}, "c": {"300 K": [0.045, 0.45, 4.3, 32], "600 K": [0.058, 0.43, 4.1, 31], "900 K": [0.34, 0.56, 3.9, 30]}}, "undoped_seebeck_coefficient_microvolt_per_K": {"300 K": -271, "600 K": -148, "900 K": -112}, "undoped_seebeck_coefficient_with_scattering_by_density_of_states_microvolt_per_K": {"300 K": -887, "600 K": -457, "900 K": -310}, "undoped_seebeck_coefficient_by_axis_microvolt_per_K": {"a": {"300 K": -183, "600 K": -101, "900 K": -78}, "c": {"300 K": -642, "600 K": -347, "900 K": -254}}, "undoped_conductivity_over_relaxation_time_1e18_per_ohm_m_s": {"300 K": 9.9e-05, "600 K": 0.056, "900 K": 0.56}, "undoped_conductivity_over_relaxation_time_by_axis_1e18_per_ohm_m_s": {"a": {"300 K": 0.00012, "600 K": 0.068, "900 K": 0.67}, "c": {"300 K": 5.6e-05, "600 K": 0.032, "900 K": 0.32}}, "undoped_carriers_of_each_sign_per_cm3": {"300 K": 1000000000000000.0, "600 K": 6.2e+17, "900 K": 6.5e+18}, "fermi_level_above_the_conduction_band_bottom_eV": {"300 K": [-0.07, 0.0, 0.1, 0.44], "600 K": [-0.18, -0.07, 0.08, 0.43], "900 K": [-0.19, -0.14, 0.04, 0.41]}, "conductivity_mass_in_electron_masses": {"300 K": [0.45, 0.45, 0.46, 0.58], "600 K": [0.47, 0.47, 0.48, 0.59], "900 K": [0.49, 0.49, 0.5, 0.62]}, "seebeck_mass_in_electron_masses": {"300 K": [0.72, 0.72, 0.72, 0.76], "600 K": [0.72, 0.72, 0.73, 0.81], "900 K": [0.74, 0.74, 0.74, 0.85]}, "highest_power_factor_over_relaxation_time_1e10_W_per_m_K2_s": {"300 K": 5.7, "600 K": 16, "900 K": 28}, "doping_at_that_power_factor_per_cm3": {"300 K": 5e+19, "600 K": 1e+20, "900 K": 3e+20}, "seebeck_coefficient_at_that_power_factor_microvolt_per_K": {"300 K": -131, "600 K": -135, "900 K": -133}, "gap_of_these_bands_eV": 0.56}, "structure": {"cell": {"a": 7.395, "c": 18.018}, "sites": [["Sn", "9d", 0.5, 0, 0.5], ["Te", "3b", 0, 0, 0.5], ["S", "6c", 0, 0, 0.2472], ["S", "18h", 0.1612, 0.8388, 0.0838]], "relaxed_in": "r²SCAN+rVV10", "starting_structure": "a calculated one from the Alexandria database"}, "ground_state": {"method": "r²SCAN+rVV10", "program": "dft", "energy_above_hull_meV_per_atom": 34, "magnetic_order": "none"}, "notes_on_the_results": {"notes": ["The undoped crystal's own electrons and holes change the coefficient by 10 μV/K or more up to 10¹⁸ per cm³ at 600 K and up to 10¹⁹ at 900 K, and the second set's often at heavier doping and lower temperature too. Those values hang on the gap, and on giving electrons and holes the same relaxation time. r²SCAN usually makes a gap too narrow. HSE06 gives these bands a gap of 0.96 eV.", "The bands have a gap of 0.56 eV, against a gap of 0.56 eV without spin–orbit coupling.", "Within 0.3 eV of their bottom, the conduction bands have minima at Γ (one valley, shared by 2 bands).", "The remaining notes are on the crystal's structure and ground state.", "The crystal's relaxation began in space group C2/m with 12 atoms in the primitive cell, and ended within 0.03 Å of the higher symmetry of space group R-3m."]}, "run_times": {"this_property": ["r²SCAN single point, 2 runs (12 atoms): 7 s (3×3×3 k-mesh) and 16 s (5×5×5 k-mesh) on 4 vCPUs (AMD EPYC).", "r²SCAN single point with band energies, 2 runs (12 atoms, 72 k-points): 8 s (bands at 50 k-points) and 14 s (bands at 134 k-points) on 16 vCPUs (AMD EPYC).", "r²SCAN+SOC single point with band energies, 3 runs (12 atoms, 4×4×4 k-mesh): from 17 s (bands at 39 k-points) to 76 s (bands at 235 k-points) on 16 vCPUs (AMD EPYC), summing to 2.6 min.", "BoltzTraP2, band interpolation and Boltzmann transport (12 atoms, 8 bands, 499 irreducible k-points): 4 s on 4 vCPUs (AMD EPYC).", "BoltzTraP2, band interpolation and search for valleys (12 atoms, 8 bands, 499 irreducible k-points): 4 s on 4 vCPUs (AMD EPYC).", "Together these used 49 vCPU-minutes."]}}